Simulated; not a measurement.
{"formula": "Ag8SiS6", "space_group": "Pna2_1", "property": "relaxed structure and ground state", "method": {"name": "r²SCAN+rVV10", "program": "dft", "in_general": "The crystal is relaxed with density functional theory in a plane-wave PAW code, using r²SCAN+rVV10, with spin. That is r²SCAN, a meta-GGA functional, with the nonlocal rVV10 term for dispersion forces. DFT starts from a learned potential's guess (PET-MAD or PET-OMat) where that lies near the starting structure, and from the starting structure too where the guess goes far. A few collinear magnetic orders are tried wherever a moment survives, and the relaxation keeps the starting symmetry unless such an order lowers it. All this is at 0 K, for perfectly ordered crystals, without zero-point energy, spin–orbit coupling or a Hubbard U."}, "values": {"volume_Å3_per_atom": 19.33, "density_g_per_cm3": 6.21, "formation_energy_eV_per_atom": -0.286, "cohesive_energy_eV_per_atom": 3.53, "band_gap_eV": 1.03, "least_direct_gap_eV": 1.03, "magnetic_order": "none"}, "structure": {"cell": {"a": 14.986, "b": 7.384, "c": 10.478}, "sites": [["Ag", "4a", 0.0118, 0.0141, 0], ["Ag", "4a", 0.0594, 0.2304, 0.2275], ["Ag", "4a", 0.0687, 0.578, 0.9023], ["Ag", "4a", 0.0893, 0.6012, 0.5874], ["Ag", "4a", 0.1348, 0.2663, 0.7587], ["Ag", "4a", 0.221, 1.0055, 0.9685], ["Ag", "4a", 0.2307, 0.8756, 0.5715], ["Ag", "4a", 0.2412, 0.6345, 0.7883], ["Si", "4a", 0.1233, 0.7285, 0.2382], ["S", "4a", 0.0062, 0.7246, 0.1223], ["S", "4a", 0.1148, 0.8381, 0.7555], ["S", "4a", 0.1225, 0.4979, 0.3611], ["S", "4a", 0.1171, 0.2749, -0.0039], ["S", "4a", 0.1286, 0.9626, 0.3595], ["S", "4a", 0.2355, 0.7281, 0.1141]], "relaxed_in": "r²SCAN+rVV10", "starting_structure": "a measured one from the Crystallography Open Database", "before_relaxation": {"space_group": "Pna2_1", "cell": {"a": 15.024, "b": 7.428, "c": 10.533}, "sites": [["Ag", "4a", 0.0158, 0.0078, 0], ["Ag", "4a", 0.0637, 0.2269, 0.2363], ["Ag", "4a", 0.0714, 0.5629, 0.9174], ["Ag", "4a", 0.0784, 0.5937, 0.5898], ["Ag", "4a", 0.1269, 0.2193, 0.7771], ["Ag", "4a", 0.2237, 0.9933, 0.9751], ["Ag", "4a", 0.2279, 0.8862, 0.5801], ["Ag", "4a", 0.2399, 0.6138, 0.7905], ["Si", "4a", 0.1235, 0.7294, 0.2498], ["S", "4a", 0.01, 0.7291, 0.1302], ["S", "4a", 0.114, 0.811, 0.7609], ["S", "4a", 0.1222, 0.4943, 0.3654], ["S", "4a", 0.1227, 0.2663, 0.0009], ["S", "4a", 0.1277, 0.9569, 0.3667], ["S", "4a", 0.2358, 0.7335, 0.1281]]}}, "measured": ["Measured at an unlisted temperature: a = 15.024 Å, b = 7.428 Å and c = 10.533 Å (Zeitschrift für Naturforschung B 32, 373, 1977; COD 7209375). The relaxed volume is 1.4% smaller. In the measured cell, the relaxed fractional coordinates put the farthest atom 0.39 Å from its measured place. One Ag atom's 2 nearest Ag in the measured crystal lie at a mean of 3.07 Å, and in the relaxed one the same atoms lie at a mean of 2.91 Å. Either the calculation or the measurement may be at fault, since published coordinates are often much less sure than the cell."], "notes_on_the_results": {"notes": ["Relaxed Ag₈SiS₆: space group Pna2_1, 60 atoms in the primitive cell, 19.33 Å³ per atom, 6.21 g/cm³", "Neighbours: Ag1 has 4 S (2 at 2.49, 1 at 2.57 and 1 at 3.26 Å) and 2 Ag at 2.96 and 3.15 Å [AgS₄, with angles of 88 to 134°; 1 more S at 3.46 Å]. Ag2 has 4 S (2 at 2.60, 1 at 2.63 and 1 at 2.68 Å) and 4 Ag at 2.94 to 3.14 Å [AgS₄ tetrahedron, angles 98 to 117°]. Ag3 has 4 S at 2.55 to 2.95 Å and 3 Ag (1 at 2.88, 1 at 2.92 and 1 at 3.01 Å) [AgS₄, with angles of 82 to 145°; 1 more S at 3.52 Å]. Ag4 has 3 S (1 at 2.51, 1 at 2.54 and 1 at 2.82 Å) and 5 Ag at 2.94 to 3.18 Å [1 more S at 3.36 Å]. Ag5 and Ag6 have 4 S (3 at 2.48 to 2.60 and 1 at 3.01 to 3.18 Å) and 4 Ag at 2.92 to 3.19 Å. Ag7 has 4 S at 2.53 to 2.77 Å and 3 Ag (1 at 2.89, 1 at 2.94 and 1 at 3.03 Å) [AgS₄, with angles of 91 to 143°]. Ag8 has 2 S at 2.44 Å (169° apart) and 5 Ag at 2.88 to 3.17 Å. Si has 4 S (2 at 2.13, 1 at 2.14 and 1 at 2.15 Å) [SiS₄ tetrahedron]. S1 and S5 have 1 Si at 2.13 to 2.15 Å and 4 Ag at 2.44 to 2.82 Å. S2 has 8 Ag (5 at 2.44 to 2.68 and 3 at 3.01 to 3.26 Å). S3 has 1 Si at 2.14 Å and 4 Ag (1 at 2.54, 2 at 2.60 and 1 at 2.95 Å). S4 has 6 Ag at 2.49 to 2.60 Å. S6 has 1 Si at 2.13 Å and 3 Ag (1 at 2.48, 1 at 2.56 and 1 at 2.69 Å). The shortest Ag–Si distance is 3.64 Å.", "DFT ends in this structure both from the starting structure and from a learned potential's guess.", "Formation energy: −0.286 eV per atom, from fcc Ag (space group Fm-3m), Si (space group Fd-3m) and orthorhombic S₈ (space group Fddd).", "Magnetism: no moments survive from a start with parallel spins.", "Band gap (r²SCAN+rVV10): 1.03 eV, direct, at Γ."]}, "run_times": {"this_calculation": ["The learned potential PET-MAD, first guess at the structure, which DFT may not use (60 atoms): 17 s on 4 vCPUs (Intel Xeon).", "r²SCAN+rVV10 single point, 3 runs (60 atoms): from 56 s to 83 s (both of those: 12 k-points, spin-polarised) on 16 vCPUs (AMD EPYC), summing to 3.3 min.", "r²SCAN+rVV10 relaxation, 2 runs (60 atoms): 40 s (8 k-points, 8 steps) and 65 s (12 k-points, 7 steps) on 16 vCPUs (AMD EPYC).", "r²SCAN+rVV10 single point with band energies, 2 runs (60 atoms, 12 k-points): 59 s (bands at 4 k-points) and 63 s (bands at 28 k-points) on 16 vCPUs (AMD EPYC).", "Together these used 1.9 vCPU-hours."]}}